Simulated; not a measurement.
{"formula": "In6TeO12", "space_group": "R-3", "property": "point defect", "of": {"defect": "Sn on In's site"}, "method": {"name": "r²SCAN supercell at one k-point, searched from several starting structures in PBEsol, corrected for its size, and set against HSE06's band edges", "program": "VASP 6.6.1, with our DFT code for the band edges and the permittivity, and pydefect 0.10.1 for the correction", "known_error": "Twenty donors' levels were 0.15 eV from measured ones on average, but the seven deeper than 0.1 eV were 0.4 off and the worst 1.4; formation energies were 0.5 eV off for Schottky and Frenkel pairs, nearly all in halides, and a like calculation of neutral oxygen vacancies was 0.8 eV off."}, "notes": ["Charges from +1 to −1 were calculated, in a supercell of 76 atoms whose images lie 9.5 Å apart. There, at one mean-value k-point, away from Γ, VASP relaxed eleven defect structures with PBEsol, and then, with r²SCAN, the best at each charge that the defect held. A relaxation stops, often at its first step in the second functional, once it is predicted to gain under 4 meV more in the first or 8 meV in the second, and that gain is counted. One that runs out of steps may have up to 50 meV left. The size correction (after Kumagai and Oba) uses a static permittivity of 14.0 to 15.0 by axis.", "The remaining notes are on the crystal's structure and ground state.", "The gap of an oxide of Zn, Cd, In or tetravalent Sn in r²SCAN is often half the real one."], "caution": "Some of these results are doubtful; see the notes after them.", "values": {"host_band_gap_eV": 2.87, "stable_charges": [1, 0], "transition_levels": [{"charges": "+1/0", "above_valence_band_eV": 2.86, "below_conduction_band_eV": 0.01, "kind": "shallow donor"}], "formation_energy_with_fermi_level_at_valence_band_top_eV": {"+1": -2.41, "0": 0.45}, "formation_energy_with_fermi_level_in_mid_gap_eV": -0.97, "growth_for_these_energies": {"favours_the_defect": "most", "chemical_potentials_from_elements_at_0_K_eV": {"Sn": -2.41, "In": -2.23}, "in_equilibrium_with": ["solid In₂O₃ from the Materials Project", "solid In₂TeO₆ from the Materials Project", "solid SnO₂ from the Materials Project", "solid In₂(TeO₃)₃ from the Materials Project"]}}, "structure": {"cell": {"a": 9.479, "c": 9.016}, "sites": [["In", "18f", 0.0361, 0.2507, 0.6447], ["Te", "3a", 0, 0, 0], ["O", "18f", 0.0221, 0.2207, 0.3962], ["O", "18f", 0.0272, 0.1839, 0.8842]], "relaxed_in": "r²SCAN", "starting_structure": "a calculated one from the Materials Project"}, "ground_state": {"method": "r²SCAN", "program": "our DFT code", "energy_above_hull_meV_per_atom": 4, "magnetic_order": "none"}, "notes_on_the_results": {"notes": ["Aligned by the mean electrostatic potential, HSE06's valence-band top lies 0.75 eV below r²SCAN's, and its conduction-band bottom 0.21 eV above r²SCAN's, whose gap is 1.90 eV with the supercell's settings. These values leave out spin–orbit coupling, which hardly changes the ground state's gap. Unless it is said below, a deep level stays put while those edges move, so its depth changes by that edge's shift.", "The level (+1/0) is shallow: no deeper state of its electron was found by a search that began in PBEsol, and a hydrogen-like model with a calculated band mass of 0.22 free-electron masses binds it by roughly 0.014 eV.", "At a charge of +1, it has 6 O at 2.01 to 2.22 Å, where In had 6 O at 2.08 to 2.30 Å.", "These energies put the crystal 4 meV per atom above its competing phases of other formulas, which is within the functional's error, so it is taken as level with them, which narrows the chemical potentials' range or fixes them.", "At a charge of −1 the extra electrons spread widely from each of the search's usual starting structures that settled in PBEsol, whose conduction band lies too low. So four distorted starting structures were relaxed again at a k-point where that band lies 0.89 eV higher. The lowest structure that kept those electrons localised was relaxed in r²SCAN at the usual k-point, and kept them there too.", "With the Fermi level at the valence-band top, the formation energy is 4.85 eV at a charge of −1. By these runs that charge is never stable, and in a larger cell the defect may not keep it.", "O₂ is taken as no richer than at 1000 K and 1 bar, and all else is at 0 K. With the Fermi level less than 2.41 eV above the valence-band top its energy is below zero, so it would form until it had pushed the Fermi level back.", "Only the nearest neighbours are listed, so longer bonds may be left out. HSE06 often makes so wide a gap too narrow, by a few tenths of an eV or, in the widest, by over 2 eV, so levels may lie further from one edge or both than is given, and one just inside the true gap may be missed. The edges' error also passes into the formation energies of charged states, and of those with a shallow or localised carrier."]}, "run_times": {"this_property": ["Our DFT code, HSE06 single point with band energies (19 atoms, 54 k-points, bands at 2 k-points): 71 s on 16 vCPUs (AMD EPYC).", "Our DFT code, r²SCAN single point with band energies (19 atoms, 100 k-points, bands at 4 k-points): 13 s on 4 vCPUs (AMD EPYC).", "Our DFT code, r²SCAN DFPT Γ-point phonons, permittivity and Born charges with their ground state (19 atoms, 81 k-points, further k-points of its own for the field's response): 58 s on 16 vCPUs (AMD EPYC).", "pydefect, finite-size charge corrections, 14 runs: 2 to 4 s each on 4 vCPUs (AMD EPYC), summing to 40 s.", "Its runs, timed or not, include those on the perfect crystal, and any on an element, but not those behind its hull of competing phases."]}}